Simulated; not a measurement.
{"formula": "Zn2InAl2", "space_group": "I4/mmm", "property": "relaxed structure and formation energy", "method": {"name": "r²SCAN", "program": "dft", "known_error": "On alloys and other crystals with few anions or none in our tests, it missed measured formation enthalpies by 0.05 eV per atom and volumes by 1.5% on average. Its competing phases and elements may have used any of our builds. Put on one zero, their energies agreed within 0.13 meV per atom in nine of ten, but about one magnetic run in fifty ended in another state."}, "notes": ["A learned potential took the relaxation's first steps, and DFT finished it. No distortion of lower symmetry was looked for, except any that an order of spins or orbitals brings, so the crystal may be unstable against one.", "The hull is built from a list of measured and predicted phases of these elements, in the same method. Most of those were relaxed by a learned potential and then loosely by DFT, which in a few left the potential's cell as it was.", "The states at the Fermi level are averaged over about 0.1 eV.", "The formation energy is relative to hcp Zn, tetragonal In and fcc Al.", "Our list of phases has no other structure of this formula, so none was compared."], "structure": {"cell": {"a": 3.978, "c": 11.558}, "sites": [["Zn", "4e", 0, 0, 0.3953], ["In", "2a", 0, 0, 0], ["Al", "4d", 0, 0.5, 0.25]], "relaxed_in": "r²SCAN", "before_relaxation": {"source": "a calculated one from the Open Quantum Materials Database", "space_group": "I4/mmm", "cell": {"a": 4.018, "c": 11.685}, "sites": [["Zn", "4e", 0, 0, 0.3948], ["In", "2a", 0, 0, 0], ["Al", "4d", 0, 0.5, 0.25]]}}, "values": {"formation_energy_eV_per_atom": 0.074, "energy_above_hull_meV_per_atom": 77, "cohesive_energy_eV_per_atom": 2.43, "band_gap_eV": 0.0, "states_at_fermi_level_per_eV_per_atom": 0.23, "unenhanced_sommerfeld_coefficient_mJ_per_K2_per_mol_of_atoms": 0.55, "density_g_per_cm3": 5.44, "volume_Å3_per_atom": 18.29, "magnetic_order": "none", "dimensions_of_bonding": 3, "is_polar": false, "nearest_neighbours_Å": {"Zn–Zn": 2.42, "Zn–Al": 2.6, "Zn–In": 3.06}, "neighbours": {"Zn": "1 Zn at 2.42 Å, 4 Al at 2.60 Å and 4 In at 3.06 Å", "In": "8 Zn at 3.06 Å and 8 Al at 3.51 Å", "Al": "4 Zn at 2.60 Å, 4 Al at 2.81 Å and 4 In at 3.51 Å"}, "shortest_distances_of_other_pairs_Å": {"In–In": 3.98}, "lowest_mixture_of_other_formulas": [{"formula": "Al", "share_of_atoms": 0.4}, {"formula": "ZnIn2", "space_group": "Fm-3m", "share_of_atoms": 0.3, "formation_energy_eV_per_atom": -0.011, "structure_is_from": "Alexandria"}, {"formula": "Zn", "share_of_atoms": 0.3}], "energy_above_that_mixture_meV_per_atom": 77}, "notes_on_the_results": {"notes": ["No lower state came from starting with parallel spins."]}, "run_times": {"relaxation_and_ground_state": ["The learned potential PET-MAD, first guess at the structure, which DFT may not use (5 atoms): 13 s on 4 vCPUs (Intel Xeon).", "r²SCAN single point, 5 runs (5 atoms): from 6 s (400 k-points, light settings) to 9 s (400 k-points, spin-polarised, light settings) on 4 vCPUs (AMD EPYC), summing to 39 s.", "r²SCAN relaxation, 2 runs (5 atoms): 12 s (400 k-points, 6 steps) and 18 s (972 k-points, 5 steps) on 4 vCPUs (AMD EPYC).", "r²SCAN single point with band energies (5 atoms, 512 k-points, bands at 210 k-points): 10 s on 4 vCPUs (AMD EPYC).", "Together these used 6.1 vCPU-minutes."]}}